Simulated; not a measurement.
{"formula": "Ba3Pd4Sb4", "space_group": "C2/m", "property": "plasma frequency and Fermi velocity", "method": {"name": "r²SCAN+rVV10", "program": "The DFT code and BoltzTraP2 26.3.1", "known_error": "In our tests on 28 metals, its plasma frequencies missed the measured ones by 13% in the median and were mostly too high, most of all in the magnets Fe and FeSn, at 1.7 and 2.6 times the measured."}, "notes": ["BoltzTraP2 interpolated the bands from 1569 irreducible k-points. The sums over the Fermi surface are at 300 K, without spin–orbit coupling. The plasma frequency is Drude's, unscreened. All electrons are taken to have one mean free path λ, which isn't calculated. Correlations that make electrons heavier are left out."], "structure": {"cell": {"a": 26.788, "b": 4.687, "c": 4.813, "beta": 99.66}, "sites": [["Ba", "2a", 0, 0, 0], ["Ba", "4i", 0.3489, 0, 0.8584], ["Pd", "4i", 0.1012, 0, 0.5903], ["Pd", "4i", 0.2489, 0, 0.2101], ["Sb", "4i", 0.2017, 0, 0.6744], ["Sb", "4i", 0.445, 0, 0.4485]], "relaxed_in": "r²SCAN+rVV10", "starting_structure": "a calculated one from the Alexandria database"}, "values": {"plasma_frequency_eV": 2.95, "rms_fermi_velocity_1e5_m_per_s": 4.49, "resistivity_times_mean_free_path_1e-16_ohm_m2": 26.4, "lowest_plasma_frequency_eV": 2.01, "highest_plasma_frequency_eV": 3.61, "resistivity_times_mean_free_path_along_best_axis_1e-16_ohm_m2": 19.1, "resistivity_times_mean_free_path_along_worst_axis_1e-16_ohm_m2": 50.6}, "ground_state": {"method": "r²SCAN+rVV10", "program": "dft", "energy_above_hull_meV_per_atom": 0, "magnetic_order": "none"}, "notes_on_the_results": {"notes": ["The plasma frequency is 3.61 eV along b, 3.02 along c and 2.01 normal to the bc plane, with a root mean square of 2.95. On their own k-mesh, these sums have 0.45 states per eV and atom at the Fermi level.", "The resistivity times λ is 19.1 × 10⁻¹⁶ Ω m² along b, 24.2 along c and 50.6 normal to the bc plane, with a harmonic mean of 26.4."]}, "run_times": {"this_property": ["r²SCAN+rVV10 single point with band energies, 8 runs (11 atoms, 144 k-points): from 12 s (bands at 72 k-points) to 57 s (bands at 784 k-points) on 16 vCPUs (AMD EPYC), summing to 4.7 min.", "BoltzTraP2, band interpolation and Boltzmann transport, 4 runs (11 atoms, 6 bands): from 4 s (72 irreducible k-points) to 19 s (1,569 irreducible k-points) on 4 vCPUs (AMD EPYC), summing to 33 s.", "Together these used 78 vCPU-minutes."]}}